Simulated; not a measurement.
{"formula": "YCuSnSe3", "space_group": "P2_1/m", "property": "band gap under pressure", "method": {"name": "r²SCAN, from cells of slightly less and more volume with the shape and atoms relaxed, at 0 K", "program": "dft", "known_error": "In our tests of r²SCAN on nine mostly stiff crystals without moments, the gap's dE/d ln V was on average 1.0 eV from the measured one and its dE/dP 7 meV per GPa, though a soft crystal's error per GPa can be many times that."}, "notes": ["The slopes leave out spin–orbit coupling, which can change them.", "The remaining notes are on the crystal's structure and ground state.", "r²SCAN puts Cu's and Ag's filled d levels too high, so such a compound's gap is typically 0.6 to 1.1 eV too narrow, and can close."], "caution": "Some of these results are doubtful; see the notes after them.", "values": {"gap_slope_with_pressure_meV_per_GPa": null, "gap_slope_with_log_volume_eV": null, "least_direct_gap_slope_with_log_volume_eV": -0.47, "hydrostatic_bulk_modulus_GPa": 37.5}, "structure": {"cell": {"a": 4.146, "b": 10.649, "c": 6.991, "beta": 106.7}, "sites": [["Y", "2a", 0, 0, 0], ["Cu", "2e", 0.4377, 0.25, 0.9417], ["Sn", "2e", 0.6023, 0.25, 0.5153], ["Se", "2e", 0.0638, 0.25, 0.158], ["Se", "4f", 0.3651, 0.0658, 0.724]], "relaxed_in": "r²SCAN", "starting_structure": "a calculated one from the Alexandria database"}, "ground_state": {"method": "r²SCAN", "program": "dft", "energy_above_hull_meV_per_atom": 31, "band_gap_eV": 1.37, "band_gap_with_spin_orbit_eV": 1.33, "magnetic_order": "none"}, "notes_on_the_results": {"notes": ["With 2% less and more volume (steps of 0.02 in ln V), and the shape and atoms relaxed, the pressure changes by +0.79 and −0.72 GPa, which is a bulk modulus of 37.5 GPa. Each 1% of volume changes a by 0.39%, b by 0.29% and c by 0.30%, and the angles too.", "The r²SCAN gap changes by −39 meV when squeezed and by +30 meV when stretched. Those make no single slope. The squeezed side alone gives a dE/d ln V of 1.96 eV and the stretched side 1.48, and neither counts as a result.", "The least direct gap changes by +9 meV when squeezed and by −10 meV when stretched, so its dE/d ln V is −0.47 eV and its dE/dP is 12.6 meV per GPa.", "A slope of under 1 eV in the volume is within the method's error, so even its sign is unsure."]}, "run_times": {"this_property": ["r²SCAN relaxation in a fixed cell, 7 runs (12 atoms, 144 k-points): from 14 s (5 steps) to 53 s (4 steps) on 16 vCPUs, summing to 2.9 min.", "r²SCAN single point with band energies, 3 runs (12 atoms, 40 k-points): from 20 s to 30 s (both of those: bands at 28 k-points) on 4 vCPUs (Intel Xeon), summing to 75 s.", "Together these used 51 vCPU-minutes."]}}